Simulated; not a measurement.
{"host": "amorphous W₂N", "what": "The cells of an amorphous conductor, as hosts for diffusing guests.", "lab_check": "Only four hosts' densities were compared with measured ones, and with no pass mark. The main method's was 3% under that of Ta–Si–N (from Pokela et al.'s atomic density, 1991), 7% over that of Ni–P (Ogi et al., 2002), 0.2% under that of CuZr (as quoted in arXiv:2508.11989), and 3% under that of Pd₄Si (as quoted by Rodríguez et al., 2022).", "method": "Plane-wave PAW r²SCAN, with a Gaussian smearing of 0.1 eV. The lattices and values are on a shifted 2×2×2 mesh, and the atoms were last relaxed at the one k-point (¼, ¼, ¼). PBEsol's and RPBE's densities only scale those cells to the same pressure. The states at the Fermi level are a mean over 0.5 eV, of both spins. Neighbours lie within 0.45 Å of the sum of the two covalent radii.", "cells": "3 periodic cells with no surface, chosen from four or five for a low energy and no strong Bragg peak, though so small a cell can be partly ordered or demixed. Learned potentials quenched them from the melt (PET-MAD-S 1.6 at about 300 K/ps), with springs to keep hot anions from pairing. The learned PET-MAD-S 1.6 annealed each briefly and kept whichever of 520 or more local disturbances, swaps of unlike atoms among them, lowered it, and r²SCAN relaxed it to about zero stress. Such a glass can still settle further, and a deposited film can be more porous, less pure or crystalline.", "atoms_in_a_cell": {"N": 36, "W": 72}, "in_r²SCAN_without_spin": {"density_g_cm3": 16.05, "one_cell's_rough_bulk_modulus_GPa": 280, "states_at_the_Fermi_level_per_eV_and_atom": 0.44, "mean_Bader_charges_e": {"N": -1.51, "W": 0.76}}, "density_g_cm3": {"r²SCAN": 16.05, "PBEsol": 16.25, "RPBE": 15.61}, "neighbours_in_r²SCAN": {"W around N": {"count": 4.72, "mean_Å": 2.11}, "N around W": {"count": 2.36, "mean_Å": 2.11}, "W around W": {"count": 11.12, "mean_Å": 2.98}}, "cells_in_r²SCAN_Å": [{"lattice": [[11.146, -0.141, -0.165], [-0.145, 11.255, 0.045], [-0.172, 0.046, 11.487]], "atoms": "N 6.95 10.39 8.82; N 2.59 7.97 10.79; N 1.01 5.73 0.15; N 9.67 5.42 7.18; N 0.97 9.29 1.71; N 3.70 4.94 10.33; N 2.35 2.81 11.14; N 9.97 8.71 7.66; N 8.14 7.00 8.89; N 10.00 4.46 9.89; N 4.23 7.85 2.78; N 2.10 9.32 8.35; N 5.05 2.66 11.36; N 0.70 3.12 7.31; N 1.48 3.24 3.32; N 4.09 1.71 4.53; N 0.09 2.31 9.89; N 8.33 0.63 11.14; N 10.50 11.07 8.55; N 0.51 0.95 1.86; N 5.56 8.25 10.50; N 5.85 8.98 4.66; N 3.89 11.19 6.60; N 5.33 8.40 7.03; N 7.06 9.71 2.06; N 3.18 9.99 4.38; N 0.83 5.85 3.94; N 3.01 7.70 6.08; N 3.30 5.98 1.27; N 0.77 0.91 4.45; N 0.32 7.00 9.20; N 5.32 4.09 3.82; N 8.84 7.61 11.29; N 10.07 3.86 5.06; N 3.31 11.06 1.51; N 2.04 0.38 10.17; W 8.77 3.67 8.33; W 9.52 0.71 1.46; W 10.50 1.65 7.74; W 8.69 7.25 6.88; W 6.76 5.59 8.12; W 8.76 7.12 4.30; W 3.25 3.52 4.01; W 5.34 10.37 10.13; W 1.32 7.56 0.53; W 0.46 2.76 5.14; W 4.46 5.86 2.92; W 7.64 9.84 5.22; W 0.26 7.73 3.18; W 5.82 3.22 1.95; W 10.94 5.91 5.59; W 6.71 1.21 0.36; W 5.14 4.82 5.81; W 8.44 3.70 1.38; W 8.66 10.27 7.67; W 4.58 1.09 2.70; W 3.19 0.10 8.48; W 4.35 7.73 0.68; W 2.88 9.39 2.44; W 6.00 0.04 7.23; W 6.31 7.22 5.68; W 8.23 1.54 6.28; W 9.62 10.79 10.33; W 7.66 1.14 9.16; W 3.57 8.62 9.28; W 4.25 4.20 8.53; W 5.00 1.81 9.35; W 6.46 8.34 8.51; W 6.36 7.94 2.94; W 6.45 5.73 0.98; W 10.06 0.21 4.97; W 0.68 3.93 11.12; W 0.61 1.00 11.35; W 5.34 10.33 1.33; W 4.98 10.71 4.81; W 3.90 2.08 6.56; W 8.84 2.63 3.71; W 3.78 4.12 0.66; W 0.20 4.99 8.39; W 0.59 10.23 7.54; W 1.63 5.22 2.19; W 4.13 6.76 7.45; W 7.22 8.39 0.44; W 9.34 2.60 10.75; W 2.13 0.02 5.58; W 2.07 2.39 8.99; W 8.27 4.53 5.83; W 10.29 8.98 0.59; W 6.15 2.40 4.76; W 1.74 8.77 5.08; W 2.58 6.11 4.91; W 7.31 0.54 3.17; W 8.86 6.68 1.71; W 2.21 6.11 9.70; W 6.64 3.71 10.35; W 9.93 7.86 9.53; W 10.39 8.87 5.53; W 0.01 2.94 1.98; W 8.90 9.48 2.94; W 8.51 5.64 10.53; W 5.25 6.22 10.14; W 7.14 5.16 3.51; W 1.49 7.30 7.45; W 2.26 4.34 6.77; W 6.36 2.95 7.40; W 10.11 4.94 3.19; W 0.31 10.61 3.16; W 3.71 1.12 -0.04"}, {"lattice": [[11.298, 0.001, 0.185], [0.001, 11.264, 0.051], [0.184, 0.049, 11.018]], "atoms": "N 6.54 3.46 8.96; N 9.48 4.28 7.11; N 3.49 10.04 0.17; N 11.08 10.63 2.03; N 5.02 1.20 7.24; N 2.75 7.31 7.44; N 8.66 7.54 3.10; N 4.93 1.85 10.78; N 7.92 1.27 8.93; N 6.80 4.08 6.27; N 7.16 7.85 0.57; N 9.38 2.05 2.58; N 10.49 2.63 10.65; N 6.79 1.59 3.36; N 1.99 8.03 0.69; N 5.90 9.59 7.79; N 1.24 1.32 8.16; N 3.16 6.38 10.01; N 6.40 9.97 5.18; N 6.12 10.80 9.96; N 7.52 5.76 8.71; N 7.27 0.59 0.53; N 8.69 1.51 6.44; N 0.79 1.68 2.69; N 7.69 6.61 6.03; N 7.20 3.12 0.76; N 1.29 5.16 1.10; N 4.94 4.43 10.85; N 0.85 9.77 5.38; N 8.81 11.04 4.23; N 2.18 0.64 4.72; N 2.33 10.06 8.85; N 8.71 9.99 7.02; N 5.63 7.45 9.47; N 8.53 9.83 1.68; N 9.77 10.40 9.38; W 3.81 1.60 5.59; W 0.51 10.88 9.37; W 5.92 4.56 1.52; W 8.48 1.91 4.54; W 7.58 9.34 3.61; W 3.87 3.32 2.93; W 1.67 3.10 1.43; W 7.21 8.56 6.52; W 10.03 10.04 5.41; W 1.12 2.25 9.92; W 3.32 4.30 5.46; W 10.64 4.34 0.69; W 3.02 0.88 2.76; W 10.41 6.58 10.02; W 7.65 10.02 8.81; W 4.72 7.86 7.60; W 8.56 6.48 1.15; W 1.73 5.33 3.20; W 5.83 1.46 9.13; W 8.04 2.97 7.66; W 10.17 8.86 2.62; W 7.77 7.62 9.63; W 10.54 2.70 6.23; W 1.56 5.15 9.96; W 8.09 4.58 10.31; W 5.16 8.36 4.49; W 1.97 9.20 7.09; W 6.19 3.32 4.36; W 3.62 3.26 9.80; W 3.18 0.80 8.20; W 0.75 8.00 4.17; W 4.44 9.94 2.02; W 8.56 4.58 5.23; W 2.88 6.96 5.43; W 5.72 1.52 1.54; W 1.50 2.60 4.52; W 0.30 5.19 5.40; W 10.67 3.31 3.49; W 3.45 5.37 0.94; W 7.22 6.21 3.63; W 5.73 5.89 6.11; W 1.65 3.33 7.46; W 5.63 5.47 9.32; W 5.50 0.15 3.93; W 3.40 5.40 7.97; W 4.45 10.01 9.22; W 4.54 5.76 3.65; W 9.17 6.24 7.59; W 9.69 0.35 7.71; W 8.21 0.48 2.27; W 5.19 3.36 7.27; W 4.69 10.45 6.41; W 0.27 7.05 1.16; W 1.27 8.37 9.83; W 10.95 1.19 1.14; W 9.92 9.07 10.87; W 10.19 5.94 3.32; W 10.15 8.72 8.03; W 1.61 9.90 1.31; W 8.62 2.01 10.64; W 9.42 7.50 5.21; W 2.92 7.75 2.58; W 2.85 9.82 4.50; W 3.07 0.76 0.14; W 0.55 11.07 3.62; W 6.77 9.84 0.56; W 4.05 7.99 10.77; W 0.79 0.47 6.43; W 0.77 6.61 7.58; W 5.62 7.40 1.76; W 10.49 3.96 8.89; W 8.38 4.01 2.32"}, {"lattice": [[11.343, 0.096, 0.185], [0.094, 11.205, -0.176], [0.181, -0.173, 11.211]], "atoms": "N 10.77 4.28 10.36; N 10.40 2.95 4.74; N 8.07 2.07 5.77; N 10.43 9.68 1.09; N 4.63 6.88 8.90; N 8.95 9.56 9.93; N 0.24 1.33 6.34; N 10.46 10.31 6.74; N 10.09 8.47 3.51; N 7.23 9.41 1.33; N 6.26 -0.00 4.48; N 0.99 6.68 7.21; N 9.09 7.54 0.15; N 10.40 1.41 10.14; N 10.00 7.59 5.87; N 2.30 7.62 5.23; N 7.84 10.53 6.51; N 9.33 2.93 2.33; N 5.24 6.35 2.94; N 5.63 8.79 4.70; N 8.79 0.44 1.59; N 7.81 4.98 8.19; N 0.73 10.14 3.54; N 9.08 10.97 4.22; N 6.51 7.31 10.83; N 6.20 3.50 4.46; N 9.94 5.10 6.40; N 1.54 7.79 2.10; N 7.80 5.23 3.78; N 0.97 3.08 8.39; N 2.77 4.03 4.50; N 1.22 5.62 3.59; N 6.47 9.73 9.68; N 1.73 1.33 3.93; N 4.04 10.45 1.50; N 3.00 2.39 6.32; W 4.14 7.45 4.58; W 4.98 6.50 0.87; W 11.36 2.22 3.06; W 1.43 4.10 10.17; W 4.09 5.15 9.74; W 6.74 5.18 5.51; W 8.21 3.17 4.10; W 2.12 11.11 2.27; W 2.15 5.63 5.67; W 8.88 4.53 9.78; W 3.63 3.97 0.84; W 0.96 4.34 1.87; W 10.53 2.17 8.07; W 8.61 3.64 6.91; W 3.36 7.96 10.19; W 5.39 9.26 0.15; W 8.85 8.31 1.93; W 7.64 1.13 7.55; W 9.21 5.05 2.30; W 5.69 1.71 3.70; W 7.83 10.75 11.09; W 5.83 10.52 6.24; W 10.55 6.11 0.30; W 6.25 3.56 11.01; W 8.31 1.93 9.99; W 11.24 6.94 2.86; W 6.15 4.50 2.60; W 11.08 0.31 0.50; W 1.79 2.01 0.63; W 0.18 4.72 7.37; W 1.13 6.81 9.28; W 4.77 1.13 1.31; W 2.91 3.71 7.86; W 7.57 10.79 2.79; W 10.46 10.63 2.81; W 10.05 10.83 8.84; W 8.88 6.92 4.35; W 9.83 1.20 5.52; W 3.33 5.46 3.06; W 7.77 9.38 8.15; W 3.33 8.51 1.94; W 8.99 9.34 5.41; W 2.13 6.34 0.64; W 10.31 3.05 0.54; W 4.44 3.65 5.46; W 1.16 9.57 9.29; W 3.90 2.17 9.86; W 6.38 8.15 2.81; W 0.79 8.80 0.51; W 5.89 0.44 9.48; W 7.56 2.07 1.58; W 4.69 1.61 7.21; W 1.09 10.82 6.87; W 3.09 10.66 10.80; W 7.63 6.13 0.44; W 6.14 3.66 8.26; W 2.51 8.11 7.23; W 2.08 9.47 4.64; W 3.07 2.59 3.06; W 11.01 8.43 7.29; W 6.67 6.42 9.00; W 5.18 8.78 8.42; W 8.82 6.60 7.30; W 1.11 2.84 5.33; W 4.58 6.07 7.01; W 4.68 10.26 3.59; W 10.92 4.90 4.64; W 1.31 1.21 9.36; W 9.76 7.80 9.48; W 3.45 10.69 8.00; W 3.11 0.55 5.33; W 6.64 7.74 6.10"}], "run_times": ["r²SCAN relaxations of a host's cell, and its pressures in PBEsol and RPBE, in the DFT code (108 atoms): 48 s on one H100.", "r²SCAN relaxations of a host's cell, and its pressures in PBEsol and RPBE, in the DFT code, 3 runs (108 atoms): 40 to 57 s each on one H200.", "a search for open vacancies on the learned potential PET-MAD-S 1.6, 3 runs (108 atoms): 1,165 to 2,257 s each on 8 vCPUs (AMD EPYC, Intel Xeon).", "a search for paths on the learned potential PET-MAD-S 1.6, 3 runs (107 atoms): 1,522 to 2,056 s each on 4 vCPUs (AMD EPYC, Intel Xeon).", "r²SCAN relaxations and elastic bands in the DFT code, for a hop into a vacancy, 12 runs (107 atoms): 28 to 108 s each on one H200.", "searches for lower electronic states, and single points in r²SCAN, PBEsol and RPBE, in the DFT code, 3 runs (108 atoms): 32 to 42 s each on one H200.", "r²SCAN relaxations at two volumes in the DFT code (108 atoms): 13 s on one H100."]}